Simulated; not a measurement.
{"formula": "Ta2NbO7F", "space_group": "Cmmm", "property": "Bader charges", "method": {"name": "r²SCAN, with Bader's analysis of the density", "program": "our DFT code", "known_error": "In our tests on over 100 crystals, our DFT code's and VASP's mean charges of an element differed by 0.01 e in the median, and by about 0.3 e at most, in perchlorates, where our DFT code's match a calculation with all the electrons."}, "notes": ["Sites are numbered by element in the order of the structure's list, and are given only where an element's atoms differ by 0.05 e or more.", "A Bader charge is not an oxidation state: in a salt it's usually smaller, and in an alloy it also counts how the atoms share the space.", "Our own script averages the atoms' charges, and gives any maximum of the density on a bond between two like atoms of a non-metal or metalloid to those atoms.", "The values leave out spin–orbit coupling.", "The remaining notes are on the crystal's structure and ground state.", "The gap in r²SCAN is typically 20 to 30% too narrow, by our tests."], "structure": {"cell": {"a": 6.445, "b": 10.713, "c": 3.842}, "sites": [["Ta", "4i", 0, 0.3019, 0], ["Nb", "2a", 0, 0, 0], ["O", "2d", 0, 0, 0.5], ["O", "4j", 0, 0.3147, 0.5], ["O", "8p", 0.1913, 0.1464, 0], ["F", "2b", 0.5, 0, 0]], "relaxed_in": "r²SCAN", "starting_structure": "a calculated one, made by putting other elements into a structure from the Materials Project or the Crystallography Open Database and relaxing it with the learned potential PET-OMat"}, "values": {"mean_charges_e": {"Ta": 3.1, "Nb": 2.97, "O": -1.2, "F": -0.76}, "charges_of_unlike_sites_e": {"O1": -1.14, "O2": -1.18, "O3": -1.23}, "mean_basin_volumes_Å3": {"Ta": 8.7, "Nb": 8.9, "O": 13.3, "F": 12.9}}, "ground_state": {"method": "r²SCAN", "program": "our DFT code", "energy_above_hull_meV_per_atom": 11, "magnetic_order": "none"}, "run_times": {"this_property": ["Our DFT code, r²SCAN single point with Bader charges (11 atoms, 288 k-points): 9 s on 4 vCPUs (AMD EPYC)."]}}